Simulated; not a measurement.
{"film": "Ir", "face": "Ir(211)", "precursor": "Ir(EtCp)(cod)", "co_reactants": ["HCOOH"], "abbreviations": {"EtCpH": "1-ethylcyclopentadiene, C7H10", "EtCp": "ethylcyclopentadienyl, C7H9", "cod": "1,5-cyclooctadiene, C8H12"}, "about": "A calculated cycle of thermal atomic layer deposition (ALD), in growth on one face of the film itself, so it says nothing of nucleation on another material. Its values are calculated, and use a measurement only where they say so. The precursor and the process may never have been tried, and volatility wasn't calculated. * marks an adsorbed species, (g) a gas and (s) a solid. Formulas show which atoms are joined, and no multiple bonds.", "caveat": "In rev-vdW-DF2's tests of this slab with Cl, CO and an adatom, a finer k-mesh than the energies' moved an energy of adsorption by up to 0.008 eV (0.4%), a wider cell (where the site was the same) by 0.009 eV (0.5%), and more held layers by 0.02 eV (1.2%), where the percentages are of those energies' mean size.", "series": ["Thermal ALD on Ir(211) with HCOOH, in which the metal's precursor changes", "Thermal ALD on Ir(211) from Ir(EtCp)(cod), in which the co-reactant changes", "Thermal ALD from Ir(EtCp)(cod) and HCOOH, in which the film or its face changes"], "conditions": "Ir(EtCp)(cod) at 10 Pa for 2 s, then HCOOH at 100 Pa for 10 s, each followed by 5 s in vacuum.", "method": {"slab": "The slab was cut from the crystal at rev-vdW-DF2's lattice (a = 3.859 Å), and is 8.5 Å thick, with its lowest 50% of atoms held. It has (111) terraces three atoms wide, between (100) steps.", "dft": "Plane-wave PAW DFT in our DFT code. Each adsorbed fragment and each step was calculated alone on a slab about 11 to 14 Å wide. Learned potentials proposed poses and paths, and rev-vdW-DF2 gave the structures and the adsorbates' harmonic vibrations. r²SCAN+rVV10, optB88-vdW and RPBE are single points on those. optB88-vdW is close kin to rev-vdW-DF2, so their agreement shows little. RPBE has no dispersion, and can leave a molecule unbound on those structures, which acts as a false barrier to its landing, so its kinetics means little for bulky precursors.", "network": "The steps were listed by rule: the loss of each ligand, the scissions of small fragments, chosen transfers of H and of ligands, and the ways to volatile products. A step outside that list may be faster. A metal complex or silane that any of our cycles doses is taken only in the pose in which it lands, even where a step makes it on the face. Some have a form that is lower by 0.2 to about 2 eV, so such a step can be far too slow. A larger ligand breaks down only by the one or two routes that a rough search with the learned potential PET-MAD found easiest, and takes H in one order. That choice matters: for one Ru precursor, adding other cycles' carbon fragments cut the growth 7 to 600 times, and the precursor's own deposition thousands of times.", "rates": "Harmonic transition-state theory, on the adsorbates' own modes less a saddle's lowest, with those under 50 cm⁻¹ raised to that, and ideal gases with their full entropy. There's no tunnelling, and equivalent paths count once. Diffusion and a molecule's landing in its adsorbed state are assumed to have no barrier. An atom joins or leaves a solid, with no barrier, as a bare adatom. On a flat face a lone one usually lies well above the solid, so the last ligand may leave more easily at a real step or island. A metal atom can also do so with one of the face's O, as at a kink, and in a further run with one halogen. Either can give etching, which may or may not be real. Where DFT's layers of a compound film's own elements, or of Al or Zn, gather into islands, atoms also pass straight between those and the solids, which can speed etching as well as growth, though a step's values are a lone adatom's. Other atoms first have to leave theirs.", "simulation": "Our own mean-field rate equations, with 15 sites a nm² and nothing fitted to measurements, ran from the clean face for up to 100 cycles. Residues can go on building up for thousands, so even a growth that isn't marked as still changing may later fall, or stop. By-products never return, one with a metal, Si or B but no C or H leaves no faster than its vapour pressure in that functional allows (where it isn't also a reactant, and the calculated solids and 100 Pa of O2 can make it up; RPBE's is often many powers of ten above the others', and can give false etching), and the face keeps its structure. In a cycle, residues stay on top and block the face, and a solid that their chemical potentials favour is only noted. The precursor was also run by itself, on the steps that all its cycles on this face share, and once more with its metal's carbides, nitrides, oxides and phosphides free to grow and one atomic layer of the film within reach. Any carbon of its own can also become graphite, with no barrier, in a third such run, and in no other. In those three its own O, and its N except on a nitride, are crowded as its other fragments are. No other solid has a surface of its own, so the model can miss the growth of an oxide that ends a real window. The cycles ended sooner only where they repeated exactly, or were very slow to integrate. Any others are marked as still changing if their deposit varied by over 5% plus 0.005 atoms a nm² in the last 30, unless they swing. A swing's mean can depend on the time steps. Bare foreign adatoms that are under 1e-20 a site name no solid, unless the face also holds islands of them, or bare carbon chains.", "crowding": "A fragment's binding weakens as in DFT's layers of it, or of one with the same two or more atoms other than H, and steeply beyond the densest, which a small cell can make too sharp for a large ligand. Any other, and NH3, is raised by the layer's spreading pressure times its van der Waals footprint, and if it's volatile by at most its binding. Any attraction in DFT's layers is left out, unless single atoms gather into islands. A gas with a calculated vapour pressure counts as volatile above 1e-4 Pa, a sharp switch that can itself start or stop the growth. Only this cycle's own layers lend their curves, so another cycle on this face may crowd the same fragment differently. A molecule that may lie on top of the layer takes almost no room, so one that evaporates slowly can pile up past a layer. A metal complex's saddle is raised as its reactants are, and any other by the mean of its two sides. There are no hydrogen bonds between unlike species, so NH3 and H2O are hindered too much. In 5678 of our rev-vdW-DF2 calculations of a fragment or a saddle in a layer of another, made after this rule was chosen, the mean rise was 0.52 eV, and 0.80 eV by this rule, whose mean error was 0.50 eV (77% of the rises' mean size). 40% of those layers were of O, CO, Cl or F, and 75% on pure metals. A full layer can jam, since a step's products need their whole size in it, which can give a false lack of growth. Growth can be very sensitive to those sizes: making one residue 7% smaller cut one cycle's a hundredfold, and giving fragments that differ only in H their own sizes, in place of one, moved some onsets by over 200 K, in several functionals alike. The model also assumes that H crowds only H, that bare metal atoms crowd only each other, that a co-reactant's own O, N, halogen, Si, B, Al or Zn species crowd only each other (but for O beside a halide or oxide precursor), and that all the rest crowd each other. In DFT's layers those groups do crowd each other. The assumption stands in for a real layer's defects and for reactions on top of it, so the groups' amounts can add up to more than a real face holds. One further run has a single group. Where a layer was calculated in two cells, and its lone fragment binds more strongly in the wider one than in the narrower, that gain is left out, as is any smaller repulsion."}, "checks_against_measurements": ["This model missed our pass mark against published processes (70% of each outcome right, and temperatures within 50 K, better than guessing their median and 75% in order). So did an earlier version, whose cases guided its changes. It ran at its own doses, on flat faces, and is fitted to no case, but wasn't built blind to any. Growth counted, self-limited or not, at any temperature that the paper tried, unless one foreign solid stayed favoured. The figures are rev-vdW-DF2's. Its new cases are too few for a pass. Of 6 processes that grew the metal, it grew it in 3, but all of those are just old cases with one more dose. In 6 that grew an oxide or a nitride, it grew no metal, but nothing else either. For 7 precursors, its temperatures of decomposition were a mean 219 K from the published ones (42% of the absolute temperature; +162 K with its sign), or 120 K (23%; +40 K) if their carbon can become graphite, against 85 K for guessing their median. Many of the published ones are only upper bounds, and one is disputed. On the old cases, which are no test of the changes, it grew the metal in 19 of the 24 that did (RPBE in 4, and rev-vdW-DF2 in 2 if every adsorbate crowds every other), and wrongly in 3 of the 11 that didn't. It was off by 78 K (16%; +58 K) in 18 lowest reported temperatures of growth, against 47 K for guessing, and by 267 K (50%; +255 K) in 8 of decomposition, or 126 K (24%; +37 K) with graphite, against 86 K. Temperatures outside 50 to 650 °C count as those ends, and without graphite 9 of the 15 precursors didn't decompose below 650 °C. Most of the processes that grew the metal burn the ligands of Ru, Rh or Ir, and none confirms the model's growth from a chloride, or of a silicide or an aluminide.", "Against the tabulated enthalpies of 26 whole reactions of 12 precursors (halides, carbonyls and RuO₄), for each molecule of precursor, the mean absolute error was 1.57 eV (47% of the mean size) in rev-vdW-DF2, 1.59 (47%) in r²SCAN+rVV10, 1.94 (57%) in optB88-vdW and 1.76 (52%) in RPBE. Every one was too far uphill in every method, so the methods' spread doesn't show this error. VASP repeated three of them in all but RPBE, and was a further 0.05 to 0.36 eV uphill (2% to 13% of the error). In rev-vdW-DF2, 93 differences between them of over 0.3 eV (5.1 on average) were 15% off, and 95% had the right sign. So rev-vdW-DF2 missed our pass mark (0.5 eV and 15%). For 3 that burn two precursors' ligands, the mean absolute error was 5.53 eV (8.9% of the mean size) in rev-vdW-DF2, 4.46 (7.1%) in r²SCAN+rVV10, 5.67 (9.1%) in optB88-vdW and 4.88 (7.8%) in RPBE. So rev-vdW-DF2 missed our pass mark (the same).", "Against 15 barriers of small molecules on Ru, Rh, Ir and NiAl, derived from measurements (three are those of functionals that match molecular beams, one of them RPBE), the mean absolute error was 0.41 eV (46% of the mean size) in rev-vdW-DF2, 0.50 (55%) in r²SCAN+rVV10, 0.35 (39%) in optB88-vdW and 0.16 (18%) in RPBE. On average rev-vdW-DF2 put the 7 from the gas 0.56 eV (77%) too low, the 5 splittings on the surface 0.29 eV (31%) too low and the 3 recombinations 0.28 eV (22%) too high. In rev-vdW-DF2, 29 differences between them of over 0.2 eV (0.87 on average) were 58% off, and 86% had the right sign. So rev-vdW-DF2 missed our pass mark (0.2 eV and 25%, with differences under 50% off and 85% right in sign). RPBE met it. Trends between faces are barely tested. No measured case had a halogen, a precursor or a large ligand, or was on Mo or a silicide.", "Against 9 binding energies of H, O and small molecules on Ru, Rh and Ir, derived from measurements, the mean absolute error was 0.33 eV (29% of the mean size) in rev-vdW-DF2, 0.49 (43%) in r²SCAN+rVV10, 0.33 (29%) in optB88-vdW and 0.29 (25%) in RPBE. In rev-vdW-DF2, all of them were too strong. RPBE's error is mostly that of NH₃ and two alkanes, which it binds too weakly or not at all. In rev-vdW-DF2, 7 differences between them of over 0.2 eV (0.61 on average) were 25% off, and 100% had the right sign. So rev-vdW-DF2 missed our pass mark (0.2 eV and 25%, with differences under 50% off and 85% right in sign). Trends between faces are barely tested. No measured case had a halogen, a precursor or a large ligand, or was on Mo or a compound."], "this_network": {"fragments": 94, "steps": {"with a saddle": 129, "with no saddle on their lowest proposed path": 1, "with an estimated top": 1}, "layers": 13}, "how_steps_are_given": "Each functional's list is the reaction energy and the barrier (electronic, in eV), and log10 of the rate constant per second at 200, 300 and 400 °C. All are for the bare face, and count from reactants that lie apart, so crowding changes them. A rate is the constant times each reactant's coverage, and a landing's is for one site at its dose's pressure. The bonds and the prefactor are rev-vdW-DF2's, and the prefactor goes with the electronic barrier at 300 °C. The lists of fastest steps rank only scissions, chosen transfers and desorption, and not additions or most other reverse steps, which may be faster.", "cycle": {"simulation": "rev-vdW-DF2's at 375 °C", "outcome": "self-limited growth, with solid C favoured", "its last cycle's balance for each Ir atom, to two figures, without traces but with side reactions, which an endless supply of gas can make huge": "Ir(EtCp)(cod)(g) + 19000 HCOOH(g) → Ir(s) + 0.18 cyclo[C(CHCH3)CHCHCHCH](g) + 11000 CO2(g) + 8200 CO(g) + 11000 H2(g) + 8200 H2O(g)", "route": "One closed route along that cycle's net flows, for one unit of Ir. Others run beside it, so its net reaction needn't be the balance.", "net": {"reaction": "Ir(EtCp)(cod)(g) + 30 HCOOH(g) → Ir(s) + 45 CO(g) + 51/2 H2(g) + 15 H2O(g)", "electronic energy, and free energy at 200, 300 and 400 °C with each gas at 1 bar, in eV": {"rev-vdW-DF2": [49.4, 4.51, -3.23, -10.99], "r²SCAN+rVV10": [53.29, 8.4, 0.66, -7.09], "optB88-vdW": [45.88, 0.99, -6.75, -14.5], "RPBE": [40.57, -4.33, -12.06, -19.82]}, "agreement": "The functionals disagree on the sign at 300 °C, where they differ by up to 12.72 eV, or 224% of its mean size.", "by_other_methods": {"about": "Enthalpy at 298 K, partly from measurement. The gases and the solid's free atoms are in each method, in Gaussians, with rev-vdW-DF2's vibrations. The atoms condense by their elements' measured enthalpies of sublimation (CRC Handbook, 2000), and a compound forms from its elements in rev-vdW-DF2. It has no spin–orbit coupling, whose lowering of a heavy atom would put deposition further downhill. No rate or simulation uses it. Against the tabulated enthalpies of 12 reductions of gaseous halides and oxides by H₂, the mean absolute error was 0.46 eV (20% of the mean size) in ωB97M-V, 0.55 (23%) in ωB97M(2) and 0.35 (15%) in CCSD(T). So ωB97M-V missed our pass mark (0.5 eV and 15%). On the 26 reactions by which the slabs' methods were checked, the mean absolute error was 0.72 eV (21% of the mean size) in ωB97M-V, 0.85 (25%) in ωB97M(2) and 0.32 (9.4%) in CCSD(T). On the 3 that burn ligands, the mean absolute error was 1.68 eV (2.7% of the mean size) in ωB97M-V, 1.68 (2.7%) in ωB97M(2) and 0.32 (2.1%) in CCSD(T) (on the 1 that gave a value). No scored case had Rh or Ir.", "enthalpy_at_25_°C_eV": {"CCSD(T)": 25.76, "ωB97M-V": 29.45, "ωB97M(2)": 28.65}}}, "doses": [{"dose": "Ir(EtCp)(cod)", "sum": "Ir(EtCp)(cod)(g) + 3/2 C2* → Ir(s) + 3/2 CCHCHC(C)C* + 3/2 CHCCCHCHC* + 27/4 H2(g)", "steps": [{"step": "Ir(EtCp)(cod)(g) → Ir(EtCp)(cod)*", "rev-vdW-DF2": [-4.35, 0.0, 3.6, 3.6, 3.5], "r²SCAN+rVV10": [-5.14, 0.0, 3.6, 3.6, 3.5], "optB88-vdW": [-4.16, 0.0, 3.6, 3.6, 3.5], "RPBE": [-0.61, 0.0, 3.3, 2.0, 1.2]}, {"step": "Ir(EtCp)(cod)* → Ir(cyclo[CCH2CH2CHCHCH2CH2CH])(EtCp)* + H*", "rev-vdW-DF2": [-1.52, 0.26, 11.9, 12.2, 12.4], "r²SCAN+rVV10": [-1.72, 0.27, 11.7, 12.1, 12.3], "optB88-vdW": [-1.38, 0.3, 11.4, 11.8, 12.1], "RPBE": [-1.8, 0.0, 13.0, 13.1, 13.1], "bonds_at_the_saddle": "C–H 1.40 Å", "log10_prefactor": 14.4}, {"step": "Ir(cyclo[CCH2CH2CHCHCH2CH2CH])(EtCp)* → Ir(EtCp)* + cyclo[CCH2CH2CHCHCH2CH2CH]*", "rev-vdW-DF2": [-0.47, 0.21, 10.6, 11.0, 11.3], "r²SCAN+rVV10": [0.18, 11.0, 11.3, 11.6], "optB88-vdW": [-0.53, 0.24, 10.3, 10.8, 11.1], "RPBE": [-0.86, 0.22, 10.6, 11.0, 11.3], "bonds_at_the_saddle": "Ir–C 2.42 Å", "log10_prefactor": 12.9}, {"step": "cyclo[CCH2CH2CHCHCH2CH2CH]* → cyclo[CCH2CH2CCHCH2CH2CH]* + H*", "rev-vdW-DF2": [-0.38, 0.25, 11.1, 11.4, 11.6], "r²SCAN+rVV10": [-0.35, 0.33, 10.2, 10.7, 11.0], "optB88-vdW": [-0.34, 0.3, 10.6, 11.0, 11.3], "RPBE": [-0.25, 0.38, 9.7, 10.2, 10.6], "bonds_at_the_saddle": "C–H 1.55 Å", "log10_prefactor": 13.6}, {"step": "cyclo[CCH2CH2CCHCH2CH2CH]* → cyclo[CCCH2CH2CCHCH2CH2]* + H*", "rev-vdW-DF2": [-0.88, 0.03, 13.0, 13.1, 13.1], "r²SCAN+rVV10": [-1.05, 0.0, 13.0, 13.1, 13.1], "optB88-vdW": [-0.81, 0.1, 12.6, 12.7, 12.7], "RPBE": [-0.87, 0.04, 13.0, 13.1, 13.1], "bonds_at_the_saddle": "C–H 1.32 Å", "log10_prefactor": 13.3}, {"step": "cyclo[CCCH2CH2CCHCH2CH2]* → cyclo[CCCH2CH2CHCCH2CH]* + H*", "rev-vdW-DF2": [-0.27, 0.73, 6.5, 7.6, 8.5], "r²SCAN+rVV10": [-0.33, 0.73, 6.5, 7.7, 8.5], "optB88-vdW": [-0.19, 0.83, 5.4, 6.8, 7.7], "RPBE": [-0.15, 0.87, 5.1, 6.5, 7.5], "bonds_at_the_saddle": "C–H 1.57 Å", "log10_prefactor": 14.1}, {"step": "Ir(EtCp)* → Ir(cyclo[C(CHCH3)CHCHCHCH])* + H*", "rev-vdW-DF2": [-0.89, 8.2, 9.0, 9.6], "r²SCAN+rVV10": [-1.03, 0.5, 8.6, 9.3, 9.9], "optB88-vdW": [-0.77, 0.65, 7.0, 8.1, 8.8], "RPBE": [-0.71, 0.63, 7.3, 8.2, 8.9], "bonds_at_the_saddle": "C–H 1.40 Å", "log10_prefactor": 13.7}, {"step": "cyclo[CCCH2CH2CHCCH2CH]* → CCH2CH2CHCCH2CHC*", "rev-vdW-DF2": [-0.14, 0.92, 3.9, 5.6, 6.7], "r²SCAN+rVV10": [-0.28, 0.89, 4.2, 5.8, 6.9], "optB88-vdW": [-0.09, 0.93, 3.8, 5.4, 6.6], "RPBE": [-0.01, 0.87, 4.4, 6.0, 7.1], "bonds_at_the_saddle": "C–C 1.93 Å", "log10_prefactor": 13.6}, {"step": "Ir(cyclo[C(CHCH3)CHCHCHCH])* → Ir* + cyclo[C(CHCH3)CHCHCHCH]*", "rev-vdW-DF2": [0.41, 0.97, 2.6, 4.4, 5.7], "r²SCAN+rVV10": [0.42, 1.04, 1.8, 3.8, 5.1], "optB88-vdW": [0.36, 0.93, 3.0, 4.7, 5.9], "RPBE": [0.52, 1.21, 0.1, 2.3, 3.9], "bonds_at_the_saddle": "Ir–C 2.73 Å", "log10_prefactor": 12.9}, {"step": "CCH2CH2CHCCH2CHC* → CCH2CH2CCCH2CHC* + H*", "rev-vdW-DF2": [-0.63, 0.95, 4.4, 5.9, 7.0], "r²SCAN+rVV10": [-0.73, 0.95, 4.4, 5.9, 7.0], "optB88-vdW": [-0.57, 1.18, 2.0, 4.0, 5.3], "RPBE": [-0.8, 1.49, -1.3, 1.2, 2.9], "bonds_at_the_saddle": "C–H 1.43 Å", "log10_prefactor": 14.3}, {"step": "CCH2CH2CCCH2CHC* → CCH2CH2C* + CCH2CHC*", "rev-vdW-DF2": [-0.3, 1.37, -1.0, 1.4, 3.2], "r²SCAN+rVV10": [-0.43, 1.38, -1.2, 1.3, 3.0], "optB88-vdW": [-0.28, 1.46, -2.0, 0.6, 2.4], "RPBE": [0.0, 1.69, -4.4, -1.4, 0.7], "bonds_at_the_saddle": "C–C 1.83 Å", "log10_prefactor": 13.4}, {"step": "cyclo[C(CHCH3)CHCHCHCH]* → cyclo[C(CHCH2)CHCHCHCH]* + H*", "rev-vdW-DF2": [-0.57, 0.38, 9.4, 9.9, 10.3], "r²SCAN+rVV10": [-0.68, 0.36, 9.7, 10.2, 10.5], "optB88-vdW": [-0.46, 0.52, 8.0, 8.7, 9.3], "RPBE": [-0.53, 0.51, 8.1, 8.8, 9.3], "bonds_at_the_saddle": "C–H 1.44 Å", "log10_prefactor": 13.3}, {"step": "cyclo[C(CHCH2)CHCHCHCH]* → cyclo[C(CHCH)CHCHCHCH]* + H*", "rev-vdW-DF2": [0.08, 0.68, 7.0, 8.0, 8.8], "r²SCAN+rVV10": [-0.02, 0.65, 7.3, 8.3, 9.0], "optB88-vdW": [0.19, 0.8, 5.8, 7.0, 7.9], "RPBE": [0.3, 0.87, 5.0, 6.4, 7.4], "bonds_at_the_saddle": "C–H 1.50 Å", "log10_prefactor": 14.0}, {"step": "cyclo[C(CHCH)CHCHCHCH]* → cyclo[C(CHCH)CCHCHCH]* + H*", "rev-vdW-DF2": [-0.27, 0.8, 6.3, 7.5, 8.4], "r²SCAN+rVV10": [-0.46, 0.73, 7.0, 8.1, 8.9], "optB88-vdW": [-0.11, 0.95, 4.7, 6.2, 7.3], "RPBE": [0.15, 1.2, 2.0, 4.0, 5.4], "bonds_at_the_saddle": "C–H 1.47 Å", "log10_prefactor": 14.6}, {"step": "cyclo[C(CHCH)CCHCHCH]* → cyclo[C(CCH)CCHCHCH]* + H*", "rev-vdW-DF2": [-0.34, 0.65, 7.4, 8.4, 9.2], "r²SCAN+rVV10": [-0.49, 0.59, 8.1, 9.0, 9.7], "optB88-vdW": [-0.25, 0.75, 6.4, 7.7, 8.5], "RPBE": [-0.3, 0.71, 6.8, 8.0, 8.8], "bonds_at_the_saddle": "C–H 1.48 Å", "log10_prefactor": 14.2}, {"step": "cyclo[C(CCH)CCHCHCH]* → cyclo[C(CCH)CCCHCH]* + H*", "rev-vdW-DF2": [0.48, 1.27, 1.8, 4.0, 5.5], "r²SCAN+rVV10": [0.63, 1.48, -0.4, 2.2, 4.0], "optB88-vdW": [0.35, 1.17, 2.9, 4.9, 6.3], "RPBE": [-0.04, 0.86, 6.2, 7.6, 8.6], "bonds_at_the_saddle": "C–H 1.50 Å", "log10_prefactor": 15.2}, {"step": "cyclo[C(CCH)CCCHCH]* → CHCC(C)CHCHC*", "rev-vdW-DF2": [-0.39, 0.9, 3.5, 5.2, 6.4], "r²SCAN+rVV10": [-0.42, 0.91, 3.4, 5.1, 6.3], "optB88-vdW": [-0.42, 0.88, 3.8, 5.4, 6.5], "RPBE": [-0.4, 0.91, 3.4, 5.1, 6.3], "bonds_at_the_saddle": "C–C 1.90 Å", "log10_prefactor": 13.1}, {"step": "CHCC(C)CHCHC* → CCHCHC(C)CC* + H*", "rev-vdW-DF2": [0.03, 0.92, 5.0, 6.5, 7.6], "r²SCAN+rVV10": [-0.1, 0.86, 5.6, 7.0, 8.0], "optB88-vdW": [0.07, 0.97, 4.5, 6.1, 7.2], "RPBE": [0.11, 0.99, 4.2, 5.9, 7.1], "bonds_at_the_saddle": "C–H 1.44 Å", "log10_prefactor": 14.6}, {"step": "CCHCHC(C)CC* → CCHCHC(C)C* + C*", "rev-vdW-DF2": [-0.23, 1.8, -5.8, -2.5, -0.2], "r²SCAN+rVV10": [-0.4, 1.82, -6.0, -2.7, -0.3], "optB88-vdW": [-0.15, 1.9, -6.9, -3.4, -1.0], "RPBE": [-0.19, 1.89, -6.8, -3.3, -0.9], "bonds_at_the_saddle": "C–C 2.02 Å", "log10_prefactor": 13.3}, {"step": "CCH2CH2C* → CCH2CHC* + H*", "rev-vdW-DF2": [-0.06, 0.94, 4.4, 6.0, 7.0], "r²SCAN+rVV10": [-0.15, 0.89, 4.9, 6.4, 7.4], "optB88-vdW": [0.01, 1.06, 3.1, 4.9, 6.1], "RPBE": [-0.04, 1.08, 2.9, 4.7, 6.0], "bonds_at_the_saddle": "C–H 1.42 Å", "log10_prefactor": 14.2}, {"step": "CCH2CHC* → CCHCHC* + H*", "times": "2", "rev-vdW-DF2": [-0.28, 0.95, 4.3, 5.8, 6.9], "r²SCAN+rVV10": [-0.36, 0.94, 4.4, 5.9, 7.0], "optB88-vdW": [-0.15, 1.11, 2.6, 4.4, 5.7], "RPBE": [-0.19, 1.2, 1.7, 3.6, 5.0], "bonds_at_the_saddle": "C–H 1.52 Å", "log10_prefactor": 14.2}, {"step": "CCHCHC* + C* → CCHCHCC*", "times": "1/2", "rev-vdW-DF2": [0.04, 1.32, -0.5, 1.9, 3.7], "r²SCAN+rVV10": [0.12, 1.47, -2.1, 0.6, 2.5], "optB88-vdW": [0.05, 1.19, 0.8, 3.0, 4.6], "RPBE": [0.05, 1.17, 1.1, 3.3, 4.8], "bonds_at_the_saddle": "C–C 2.39 Å", "log10_prefactor": 13.5}, {"step": "CCHCHCC* + C* → CCHCHC(C)C*", "times": "1/2", "rev-vdW-DF2": [0.13, 1.7, -4.2, -1.0, 1.3], "r²SCAN+rVV10": [0.33, 1.86, -5.8, -2.3, 0.1], "optB88-vdW": [-0.01, 1.5, -2.0, 0.8, 2.8], "RPBE": [0.02, 1.52, -2.2, 0.7, 2.7], "bonds_at_the_saddle": "C–C 2.27 Å", "log10_prefactor": 14.0}, {"step": "C2* + H* → CHC*", "times": "3/2", "rev-vdW-DF2": [-0.2, 0.87, 3.8, 5.4, 6.6], "r²SCAN+rVV10": [-0.09, 0.95, 2.9, 4.7, 6.0], "optB88-vdW": [-0.26, 0.87, 3.8, 5.4, 6.6], "RPBE": [-0.26, 0.87, 3.8, 5.4, 6.6], "bonds_at_the_saddle": "C–H 1.53 Å", "log10_prefactor": 13.1}, {"step": "CCHCHC* + CHC* → CHCCCHCHC*", "times": "3/2", "rev-vdW-DF2": [0.47, 1.54, -3.1, -0.3, 1.8], "r²SCAN+rVV10": [0.6, 1.69, -4.8, -1.6, 0.6], "optB88-vdW": [0.3, 1.46, -2.3, 0.4, 2.4], "RPBE": [0.37, 1.6, -3.8, -0.8, 1.3], "bonds_at_the_saddle": "C–C 1.76 Å", "log10_prefactor": 13.3}, {"step": "2 H* → H2*, with no saddle by assumption", "times": "27/4", "note": "Many starts of H2* fell apart as they relaxed on the learned potential PET-MAD, so the simulation lets it split and rejoin with no saddle, beside any path that has one. DFT didn't test that.", "reaction_energy_eV": {"rev-vdW-DF2": 1.48, "r²SCAN+rVV10": 1.76, "optB88-vdW": 1.35, "RPBE": 1.31}}, {"step": "H2* → H2(g)", "times": "27/4", "rev-vdW-DF2": [0.06, 0.06, 11.6, 11.6, 11.5], "r²SCAN+rVV10": [0.07, 0.07, 11.5, 11.5, 11.4], "optB88-vdW": [0.07, 0.07, 11.4, 11.4, 11.4], "RPBE": [-0.02, 0.0, 12.4, 12.2, 12.1], "log10_prefactor": 12.1}, {"step": "Ir* → Ir(s)", "reaction_energy_eV": {"rev-vdW-DF2": -0.52, "r²SCAN+rVV10": -0.51, "optB88-vdW": -0.49, "RPBE": -0.47}}]}, {"dose": "HCOOH", "sum": "3/2 CCHCHC(C)C* + 3/2 CHCCCHCHC* + 30 HCOOH(g) → 45 CO(g) + 75/4 H2(g) + 15 H2O(g) + 3/2 C2*", "steps": [{"step": "CCHCHC(C)C* → CCHCHCC* + C*", "times": "3/2", "rev-vdW-DF2": [-0.13, 1.57, -2.7, 0.1, 2.2], "r²SCAN+rVV10": [-0.33, 1.54, -2.4, 0.5, 2.4], "optB88-vdW": [0.01, 1.52, -2.2, 0.6, 2.6], "RPBE": [-0.02, 1.5, -2.0, 0.8, 2.7], "bonds_at_the_saddle": "C–C 2.27 Å", "log10_prefactor": 14.0}, {"step": "CHCCCHCHC* → CCHCHC* + CHC*", "times": "3/2", "rev-vdW-DF2": [-0.47, 1.07, 2.2, 4.1, 5.5], "r²SCAN+rVV10": [-0.6, 1.09, 1.9, 3.9, 5.3], "optB88-vdW": [-0.3, 1.15, 1.3, 3.3, 4.8], "RPBE": [-0.37, 1.23, 0.4, 2.6, 4.2], "bonds_at_the_saddle": "C–C 1.76 Å", "log10_prefactor": 13.5}, {"step": "CCHCHCC* → CCHCHC* + C*", "times": "3/2", "rev-vdW-DF2": [-0.04, 1.28, 0.4, 2.7, 4.4], "r²SCAN+rVV10": [-0.12, 1.35, -0.3, 2.1, 3.8], "optB88-vdW": [-0.05, 1.14, 1.9, 4.0, 5.4], "RPBE": [-0.05, 1.12, 2.1, 4.1, 5.5], "bonds_at_the_saddle": "C–C 2.39 Å", "log10_prefactor": 14.0}, {"step": "CCHCHC* → CHCHC* + C*", "times": "3", "rev-vdW-DF2": [-0.35, 1.17, 1.0, 3.1, 4.6], "r²SCAN+rVV10": [-0.51, 1.11, 1.6, 3.6, 5.0], "optB88-vdW": [-0.35, 1.21, 0.6, 2.8, 4.3], "RPBE": [-0.3, 1.25, 0.2, 2.4, 4.0], "bonds_at_the_saddle": "C–C 1.73 Å", "log10_prefactor": 13.4}, {"step": "HCOOH(g) → HCOOH*", "times": "30", "rev-vdW-DF2": [-1.11, 0.0, 5.1, 5.0, 5.0], "r²SCAN+rVV10": [-1.35, 0.0, 5.1, 5.0, 5.0], "optB88-vdW": [-1.12, 0.0, 5.1, 5.0, 5.0], "RPBE": [-0.47, 0.0, 5.1, 5.0, 4.9]}, {"step": "CHCHC* → CHC* + CH*", "times": "3", "rev-vdW-DF2": [-0.16, 1.4, -1.1, 1.4, 3.2], "r²SCAN+rVV10": [-0.22, 1.37, -0.8, 1.6, 3.4], "optB88-vdW": [-0.1, 1.43, -1.5, 1.1, 2.9], "RPBE": [-0.15, 1.45, -1.6, 1.0, 2.8], "bonds_at_the_saddle": "C–C 2.07 Å", "log10_prefactor": 13.7}, {"step": "HCOOH* → COOH* + H*", "times": "30", "rev-vdW-DF2": [-1.01, 0.1, 11.7, 11.8, 11.9], "r²SCAN+rVV10": [-1.17, 0.06, 12.1, 12.1, 12.2], "optB88-vdW": [-0.94, 0.16, 11.1, 11.3, 11.5], "RPBE": [-0.99, 0.21, 10.6, 10.9, 11.1], "bonds_at_the_saddle": "C–H 1.16 Å", "log10_prefactor": 12.7}, {"step": "COOH* → CO* + OH*", "times": "30", "rev-vdW-DF2": [-1.0, 0.43, 9.3, 10.0, 10.6], "r²SCAN+rVV10": [-1.12, 0.46, 8.9, 9.7, 10.3], "optB88-vdW": [-1.03, 0.4, 9.6, 10.3, 10.8], "RPBE": [-1.04, 0.41, 9.5, 10.2, 10.7], "bonds_at_the_saddle": "C–O 1.62 Å", "log10_prefactor": 13.8}, {"step": "CHC* → CH* + C*", "times": "3", "rev-vdW-DF2": [0.23, 1.35, -0.8, 1.7, 3.4], "r²SCAN+rVV10": [0.16, 1.33, -0.7, 1.8, 3.5], "optB88-vdW": [0.19, 1.31, -0.4, 1.9, 3.6], "RPBE": [0.15, 1.32, -0.5, 1.9, 3.6], "bonds_at_the_saddle": "C–C 2.28 Å", "log10_prefactor": 13.5}, {"step": "CHC* → C2* + H*", "times": "3/2", "rev-vdW-DF2": [0.2, 1.07, 3.0, 4.9, 6.1], "r²SCAN+rVV10": [0.09, 1.04, 3.3, 5.1, 6.3], "optB88-vdW": [0.26, 1.13, 2.4, 4.3, 5.7], "RPBE": [0.26, 1.14, 2.4, 4.3, 5.6], "bonds_at_the_saddle": "C–H 1.53 Å", "log10_prefactor": 14.3}, {"step": "CH* → C* + H*", "times": "6", "rev-vdW-DF2": [0.05, 0.94, 4.4, 6.0, 7.1], "r²SCAN+rVV10": [-0.08, 0.89, 4.9, 6.4, 7.4], "optB88-vdW": [0.09, 0.99, 3.9, 5.5, 6.7], "RPBE": [0.12, 0.99, 3.9, 5.5, 6.7], "bonds_at_the_saddle": "C–H 1.51 Å", "log10_prefactor": 14.2}, {"step": "2 OH* → H2O* + O*", "times": "15", "rev-vdW-DF2": [0.44, 0.77, 5.8, 7.1, 7.9], "r²SCAN+rVV10": [0.52, 0.92, 4.2, 5.7, 6.8], "optB88-vdW": [0.45, 0.79, 5.6, 6.9, 7.8], "RPBE": [0.38, 0.66, 7.0, 8.0, 8.7], "bonds_at_the_saddle": "O–H 1.16 Å, H–O 1.27 Å", "log10_prefactor": 13.8}, {"step": "H2O* → H2O(g)", "times": "15", "rev-vdW-DF2": [0.72, 0.72, 7.8, 9.0, 9.7], "r²SCAN+rVV10": [0.9, 0.9, 5.9, 7.4, 8.4], "optB88-vdW": [0.71, 0.71, 8.0, 9.1, 9.8], "RPBE": [0.29, 0.29, 12.4, 12.8, 13.0], "log10_prefactor": 15.3}, {"step": "C* + O* → CO*", "times": "15", "rev-vdW-DF2": [-0.77, 1.3, -0.9, 1.5, 3.2], "r²SCAN+rVV10": [-0.7, 1.4, -1.9, 0.7, 2.5], "optB88-vdW": [-0.83, 1.34, -1.3, 1.1, 2.9], "RPBE": [-1.08, 1.45, -2.5, 0.2, 2.1], "bonds_at_the_saddle": "C–O 1.97 Å", "log10_prefactor": 13.0}, {"step": "CO* → CO(g)", "times": "45", "rev-vdW-DF2": [2.45, 2.45, -9.7, -5.3, -2.3], "r²SCAN+rVV10": [2.71, 2.71, -12.5, -7.6, -4.2], "optB88-vdW": [2.4, 2.4, -9.1, -4.8, -1.9], "RPBE": [2.14, 2.14, -6.4, -2.6, 0.1], "log10_prefactor": 16.2}, {"step": "2 H* → H2*, with no saddle by assumption", "times": "75/4", "values": "as above"}, {"step": "H2* → H2(g)", "times": "75/4", "values": "as above"}]}]}, "competing_reactions": {"fastest_steps_of_each_reactant_and_ligand": {"Ir(EtCp)(cod)*": [{"step": "Ir(EtCp)(cod)* → Ir(cyclo[CCH2CH2CHCHCH2CH2CH])(EtCp)* + H*", "values": "as above"}, {"step": "Ir(EtCp)(cod)* → Ir(cod)* + (EtCp)*", "rev-vdW-DF2": [-1.68, 8.0, 9.0, 9.7], "r²SCAN+rVV10": [-1.7, 0.57, 7.7, 8.8, 9.5], "optB88-vdW": [-1.76, 0.53, 8.2, 9.2, 9.9], "RPBE": [-2.57, 0.15, 12.2, 12.5, 12.7], "bonds_at_the_saddle": "Ir–C 2.62 Å", "log10_prefactor": 13.8}, {"step": "Ir(EtCp)(cod)* → Ir(EtCp)* + cod*", "note": "Its top is the highest of several saddles.", "rev-vdW-DF2": [-1.56, 6.6, 8.0, 8.9], "r²SCAN+rVV10": [-1.68, 0.86, 5.5, 7.0, 8.1], "optB88-vdW": [-1.65, 0.6, 8.3, 9.3, 10.1], "RPBE": [-2.35, 0.32, 11.2, 11.8, 12.2], "bonds_at_the_saddle": "Ir–C 3.51 Å", "log10_prefactor": 14.6}, {"step": "Ir(EtCp)(cod)* → Ir(EtCp)(cod)(g)", "rev-vdW-DF2": [4.35, 4.35, -26.5, -18.3, -12.5], "r²SCAN+rVV10": [5.14, 5.14, -34.9, -25.3, -18.5], "optB88-vdW": [4.16, 4.16, -24.4, -16.6, -11.1], "RPBE": [0.61, 0.61, 13.0, 13.1, 13.1], "log10_prefactor": 20.0}], "HCOOH*": [{"step": "HCOOH* → COOH* + H*", "values": "as above"}, {"step": "HCOOH* → HCOO* + H*", "rev-vdW-DF2": [-1.2, 0.24, 11.6, 11.8, 11.9], "r²SCAN+rVV10": [-1.36, 0.28, 11.2, 11.4, 11.7], "optB88-vdW": [-1.18, 0.24, 11.6, 11.8, 12.0], "RPBE": [-1.13, 0.2, 12.0, 12.1, 12.2], "bonds_at_the_saddle": "O–H 1.57 Å", "log10_prefactor": 13.9}, {"step": "HCOOH* → HCO* + OH*", "rev-vdW-DF2": [-0.89, 0.48, 7.0, 7.8, 8.4], "r²SCAN+rVV10": [-1.03, 0.46, 7.2, 8.0, 8.5], "optB88-vdW": [-0.88, 0.47, 7.0, 7.8, 8.4], "RPBE": [-0.78, 0.7, 4.6, 5.9, 6.8], "bonds_at_the_saddle": "C–O 1.90 Å", "log10_prefactor": 12.0}, {"step": "HCOOH* → HCOOH(g)", "rev-vdW-DF2": [1.11, 1.11, 5.1, 7.1, 8.4], "r²SCAN+rVV10": [1.35, 1.35, 2.7, 5.0, 6.7], "optB88-vdW": [1.12, 1.12, 5.0, 7.0, 8.3], "RPBE": [0.47, 0.47, 12.0, 12.7, 13.1], "log10_prefactor": 16.9}], "(EtCp)*": [{"step": "(EtCp)* → cyclo[C(CHCH3)CHCHCHCH]* + H*", "rev-vdW-DF2": [-0.53, 0.4, 9.7, 10.3, 10.7], "r²SCAN+rVV10": [-0.69, 0.42, 9.6, 10.1, 10.5], "optB88-vdW": [-0.46, 0.37, 10.1, 10.6, 10.9], "RPBE": [-0.24, 0.46, 9.1, 9.8, 10.2], "bonds_at_the_saddle": "C–H 1.72 Å", "log10_prefactor": 13.8}], "cod*": [{"step": "cod* → cyclo[CCH2CH2CHCHCH2CH2CH]* + H*", "rev-vdW-DF2": [-0.42, 0.41, 9.7, 10.2, 10.5], "r²SCAN+rVV10": [-0.59, 0.38, 10.0, 10.5, 10.8], "optB88-vdW": [-0.26, 0.58, 7.8, 8.7, 9.2], "RPBE": [-0.3, 0.65, 7.2, 8.1, 8.8], "bonds_at_the_saddle": "C–H 1.49 Å", "log10_prefactor": 13.8}, {"step": "cod* → cod(g)", "rev-vdW-DF2": [3.26, 3.26, -15.5, -9.5, -5.4], "r²SCAN+rVV10": [3.78, 3.78, -21.0, -14.1, -9.3], "optB88-vdW": [3.17, 3.17, -14.5, -8.7, -4.7], "RPBE": [1.5, 1.5, 3.3, 5.9, 7.8], "log10_prefactor": 19.1}]}, "the_precursor_alone": {"about": "One dose and purge of the precursor on the clean face at 400 °C, in rev-vdW-DF2's simulation.", "gases_given_off_less_taken_up_per_nm2": {"H2(g)": 11, "Ir(EtCp)(cod)(g)": -1.4, "cyclo[C(CHCH3)CHCHCHCH](g)": 0.064}, "left_on_each_nm2": {"CCHCHC(C)C*": 2.7, "C2*": 0.46, "CCHCHC(C)CC*": 0.39, "CHCHC*": 0.18}, "one_of_its_routes": "Ir(EtCp)(cod)(g) → Ir(s) + 2 CCHCHC(C)C* + CHCHC* + 15/2 H2(g)", "steps": [{"step": "Ir(EtCp)(cod)(g) → Ir(EtCp)(cod)*", "values": "as above"}, {"step": "Ir(EtCp)(cod)* → Ir(cyclo[CCH2CH2CHCHCH2CH2CH])(EtCp)* + H*", "values": "as above"}, {"step": "Ir(cyclo[CCH2CH2CHCHCH2CH2CH])(EtCp)* → Ir(EtCp)* + cyclo[CCH2CH2CHCHCH2CH2CH]*", "values": "as above"}, {"step": "cyclo[CCH2CH2CHCHCH2CH2CH]* → cyclo[CCH2CH2CCHCH2CH2CH]* + H*", "values": "as above"}, {"step": "cyclo[CCH2CH2CCHCH2CH2CH]* → cyclo[CCCH2CH2CCHCH2CH2]* + H*", "values": "as above"}, {"step": "cyclo[CCCH2CH2CCHCH2CH2]* → cyclo[CCCH2CH2CHCCH2CH]* + H*", "values": "as above"}, {"step": "Ir(EtCp)* → Ir(cyclo[C(CHCH3)CHCHCHCH])* + H*", "values": "as above"}, {"step": "cyclo[CCCH2CH2CHCCH2CH]* → CCH2CH2CHCCH2CHC*", "values": "as above"}, {"step": "Ir(cyclo[C(CHCH3)CHCHCHCH])* → Ir* + cyclo[C(CHCH3)CHCHCHCH]*", "values": "as above"}, {"step": "CCH2CH2CHCCH2CHC* → CCH2CH2CCCH2CHC* + H*", "values": "as above"}, {"step": "CCH2CH2CCCH2CHC* → CCH2CH2C* + CCH2CHC*", "values": "as above"}, {"step": "cyclo[C(CHCH3)CHCHCHCH]* → cyclo[C(CHCH2)CHCHCHCH]* + H*", "values": "as above"}, {"step": "cyclo[C(CHCH2)CHCHCHCH]* → cyclo[C(CHCH)CHCHCHCH]* + H*", "values": "as above"}, {"step": "cyclo[C(CHCH)CHCHCHCH]* → cyclo[C(CHCH)CCHCHCH]* + H*", "values": "as above"}, {"step": "cyclo[C(CHCH)CCHCHCH]* → cyclo[C(CCH)CCHCHCH]* + H*", "values": "as above"}, {"step": "cyclo[C(CCH)CCHCHCH]* → cyclo[C(CCH)CCCHCH]* + H*", "values": "as above"}, {"step": "cyclo[C(CCH)CCCHCH]* → CHCC(C)CHCHC*", "values": "as above"}, {"step": "CHCC(C)CHCHC* → CCHCHC(C)CC* + H*", "values": "as above"}, {"step": "CCHCHC(C)CC* → CCHCHC(C)C* + C*", "values": "as above"}, {"step": "CCH2CH2C* → CCH2CHC* + H*", "values": "as above"}, {"step": "CCH2CHC* → CCHCHC* + H*", "times": "2", "values": "as above"}, {"step": "CCHCHC* → CHCHC* + C*", "values": "as above"}, {"step": "CCHCHC* + C* → CCHCHCC*", "values": "as above"}, {"step": "CCHCHCC* + C* → CCHCHC(C)C*", "values": "as above"}, {"step": "2 H* → H2*, with no saddle by assumption", "times": "15/2", "values": "as above"}, {"step": "H2* → H2(g)", "times": "15/2", "values": "as above"}, {"step": "Ir* → Ir(s)", "values": "as above"}]}, "by_thermodynamics": {"about": "Each reactant's most favourable overall reaction by itself or with the film, whatever its rate, among the calculated solids and this network's gases, by rev-vdW-DF2's free energy at 300 °C.", "Ir(EtCp)(cod)": {"reaction": "Ir(EtCp)(cod)(g) → Ir(s) + 39/4 C(s) + 21/4 CH4(g)", "electronic energy, and free energy at 200, 300 and 400 °C with each gas at 1 bar, in eV": {"rev-vdW-DF2": [-5.79, -8.85, -9.42, -9.96], "r²SCAN+rVV10": [-5.97, -9.03, -9.59, -10.14], "optB88-vdW": [-5.98, -9.04, -9.61, -10.15], "RPBE": [-5.19, -8.25, -8.82, -9.37]}, "agreement": "The functionals agree on the sign at 300 °C, where they differ by up to 0.79 eV, or 8% of its mean size."}, "HCOOH": {"reaction": "HCOOH(g) → 3/4 CO2(g) + 1/4 CH4(g) + 1/2 H2O(g)", "electronic energy, and free energy at 200, 300 and 400 °C with each gas at 1 bar, in eV": {"rev-vdW-DF2": [-0.48, -0.78, -0.84, -0.9], "r²SCAN+rVV10": [-0.51, -0.81, -0.87, -0.93], "optB88-vdW": [-0.5, -0.8, -0.86, -0.92], "RPBE": [-0.62, -0.92, -0.98, -1.04]}, "agreement": "The functionals agree on the sign at 300 °C, where they differ by up to 0.14 eV, or 16% of its mean size."}}, "decomposition_in_the_gas": {"method": "Single points in Gaussian bases in our DFT code, on PBE0-D3(BJ) structures, for the single steps that a search with the learned potential OrbMol-v2 found likeliest. Saddles have transition-state theory's rates, and bonds that break without one a ceiling, from rejoining at every collision. The rates are for 10 Pa of the vapour in 100 Pa of N2, and are forward ones alone, so less is lost where the products rejoin. Surfaces, chains and routes of several steps aren't counted, and can be far faster. Against 5 measured rates of silanes' and aluminium alkyls' eliminations at high pressure, the rates were off by a mean factor of 18.1 in ωB97M-V, 19.8 in PBE0-D3(BJ) and 86.0 in r²SCAN-D4. As free-energy barriers, in ωB97M-V, 8 differences between them of over 0.2 eV (0.68 on average) were 29% off, and 100% had the right sign. So ωB97M-V missed our pass mark (tenfold, with differences under 50% off and 85% right in sign). No transition metal's rate was checked, nor the slowing at low pressure. These rates aren't in the simulation.", "Ir(EtCp)(cod)": {"fastest_at_400_°C": "Ir(EtCp)(cod) → Ir(cyclo[C(CH2)CHCHCHCH])(cod) + CH3", "doubts": ["A cyclic diene can pass its hydrogens to the metal and on to another ligand, or lose them as H2, in several steps, which the total lacks."], "log10 of a ceiling on the calculated channels' forward rate per second at 200, 300 and 400 °C": {"ωB97M-V": [-18.6, -12.0, -7.3], "PBE0-D3(BJ)": [-16.9, -10.6, -6.1], "r²SCAN-D4": [-13.4, -7.7, -3.7], "ωB97M(2)": [-18.9, -12.2, -7.5]}}, "HCOOH": {"fastest_at_400_°C": "HCOOH → H2O + CO", "log10 of the calculated channels' forward rate per second at 200, 300 and 400 °C": {"ωB97M-V": [-18.4, -13.1, -9.4], "PBE0-D3(BJ)": [-18.0, -12.8, -9.1], "r²SCAN-D4": [-16.7, -11.7, -8.2], "ωB97M(2)": [-18.3, -13.0, -9.3], "CCSD(T)": [-18.4, -13.1, -9.3]}}}}, "simulated_growth": {"about": "Simulated every 25 °C. Growth is the metal's atoms a nm² in the last cycle, and counts from 0.15. It's unlimited, as in chemical vapour deposition, if it's over 30 or if a dose of the precursor by itself still deposits over a quarter as much after 200 to 1,900 s of it, on the shared steps, which lack any traps or routes that this cycle's add. That deposit may then still be changing, by tenfold or more. What one reactant deposits otherwise is named at about that share, and etching is a net loss of the metal. Such rates assume an endless supply of gas. Self-limited growth needn't be saturated, since the cycle may clear the residues that stop a reactant by itself. A window is where growth is self-limited, the metal's share of the deposit is within 9 at.% of the film's, the precursor doesn't go on depositing with its residues, and no foreign solid is named. One is named only if it's favoured at the end of every dose (in unlimited growth, of the precursor's), among the elements and the incomplete set of compounds, nearly all binary, that were calculated. The face also has to hold over one atom a nm² of each of its foreign elements, even if only in whole ligands, so a solid may be favoured within a window too. Of several, the one that gains most for each of its atoms is named, though another may be more stable. Where the cycles swing, and no solid passes that test in all of them, one that passes it in over half of them is named. All four functionals put every checked deposition from a halide, a carbonyl or RuO4 too far uphill, by about half of its enthalpy's mean size, so a lack of growth, or etching, may be false even where they agree.", "doubt": "In the model all sites are alike, and each fragment and top has the best place that was found, so on this face every site can act as the step's edge, and the terraces have no paths of their own. As the precursor lands, a ligand already lets go of much of its hold on the metal, so its binding includes that, and its first barriers aren't those of the whole molecule. Whether a search finds such a form is partly chance, and can make similar precursors' binding differ by over 2 eV. The precursor's carbon has no sink in the model's main runs, so any that stays shuts the face, and limits the growth by assumption. A lack of deposition by the precursor alone, or a window's upper end, is therefore no sign that it's stable. In the other limit, if its carbon can also become graphite with no barrier, which may be too easy, the precursor alone first goes on depositing at 375 °C in rev-vdW-DF2. Only bare C atoms and chains become graphite, so any other fragments can jam the face, and delay that by over 100 K. At 350 °C in optB88-vdW the cycles don't settle, but swing, and their mean is given. Such swings need the model's uniform layer, and may not be real. Whether rev-vdW-DF2 has a window rests on which adsorbates are assumed to crowd each other.", "rev-vdW-DF2": {"outcomes": {"50 to 325 °C": "no growth of Ir, with solid C favoured", "350 to 400 °C": "self-limited growth, with solid C favoured", "425 to 650 °C": "self-limited growth"}, "°C": [100, 150, 200, 250, 300, 350, 400], "Ir in a cycle": [0, 0, 0, 0, 0, 0.32, 1.0], "Ir from the precursor alone, with no sink for its carbon": [0, 0, 0, 0, 0, 0, 0], "Ir from the precursor alone, if its residues can form solids, and its carbon graphite, with no barrier": [0, 0, 0, 0, 0, 0, 1.5], "C left in broken ligands by its first dose": [21, 22, 22, 21, 21, 20, 20], "at_325_°C_where_the_cycles_give_no_growth": {"left_on_each_nm2": {"O*": 2.9, "CCHCHC(C)C*": 2.4, "CHCHC*": 2.2}, "most_limiting_step": "CHCHC* → CHC* + CH*, in the dose and purge of HCOOH. Its barrier on the bare face is 1.40 eV. Made ten times faster both ways, it raises the growth a few cycles later from 0.0005 to 0.097, the most of 36 tried that pile up no residue. Over the last 20 of 200 more cycles the mean growth is 0.029 with that haste, and 0.00052 without."}}, "r²SCAN+rVV10": {"outcomes": {"50 to 350 °C": "no growth of Ir, with solid C favoured", "375 to 450 °C": "self-limited growth, with solid C favoured", "475 to 650 °C": "self-limited growth"}, "°C": [100, 150, 200, 250, 300, 350, 400], "Ir in a cycle": [0, 0, 0, 0, 0, 0, 0.38], "Ir from the precursor alone, with no sink for its carbon": [0, 0, 0, 0, 0, 0, 0], "Ir from the precursor alone, if its residues can form solids, and its carbon graphite, with no barrier": [0, 0, 0, 0, 0, 0, 1.2], "C left in broken ligands by its first dose": [20, 22, 22, 21, 21, 21, 20], "at_350_°C_where_the_cycles_give_no_growth": {"left_on_each_nm2": {"O*": 2.6, "CCHCHC(C)C*": 2.3, "CHCHC*": 2.2, "H*": 0.27}, "most_limiting_step": "CHCHC* → CHC* + CH*, in the dose and purge of HCOOH. Its barrier on the bare face is 1.37 eV. Made ten times faster both ways, it raises the growth a few cycles later from 0.00078 to 0.073, the most of 46 tried that pile up no residue. Over the last 20 of 200 more cycles the mean growth is 0.043 with that haste, and 0.00081 without."}}, "optB88-vdW": {"outcomes": {"50 to 350 °C": "no growth of Ir, with solid C favoured", "375 to 400 °C": "self-limited growth, with solid C favoured", "425 to 650 °C": "self-limited growth"}, "°C": [100, 150, 200, 250, 300, 350, 400], "Ir in a cycle": [0, 0, 0, 0, 0, 0.044, 0.78], "Ir from the precursor alone, with no sink for its carbon": [0, 0, 0, 0, 0, 0, 0], "Ir from the precursor alone, if its residues can form solids, and its carbon graphite, with no barrier": [0, 0, 0, 0, 0, 0, 0.31], "where_the_layer_swings_from_cycle_to_cycle_so_that_the_last_ones'_mean_is_given": "350 °C", "C left in broken ligands by its first dose": [22, 23, 23, 22, 22, 22, 21], "at_350_°C_where_the_cycles_give_no_growth": {"left_on_each_nm2": {"CHCHC*": 2.7, "O*": 2.5, "CCHCHC(C)CC*": 0.79}}}, "RPBE": {"outcomes": {"50 to 75 °C": "no growth of Ir", "100 to 325 °C": "no growth of Ir, with solid C favoured", "350 °C": "no growth of Ir", "375 to 650 °C": "self-limited growth"}, "°C": [100, 150, 200, 250, 300, 350, 400], "Ir in a cycle": [0.0079, 0.01, 0, 0.0086, 0.013, 0.11, 0.52], "Ir from the precursor alone, with no sink for its carbon": [0, 0.02, 0, 0.0096, 0.0084, 0.0082, 0.0083], "Ir from the precursor alone, if its residues can form solids, and its carbon graphite, with no barrier": [0, 0.02, 0, 0.007, 0.0082, 0.059, 0.41], "still_changing_in_the_last_cycle": "175 to 225 °C", "C left in broken ligands by its first dose": [12, 12, 11, 11, 9.4, 7.7, 6.4], "at_350_°C_where_the_cycles_give_no_growth": {"left_on_each_nm2": {"O*": 2.7, "CCHCHC(C)CC*": 0.94}, "most_limiting_step": "CCHCHC(C)CC* → CCHCHC(C)C* + C*, in the dose and purge of HCOOH. Its barrier on the bare face is 1.89 eV. Made ten times faster both ways, it raises the growth a few cycles later from 0.11 to 0.38, the most of 52 tried that pile up no residue. Over the last 20 of 200 more cycles the mean growth is 0.38 with that haste, and 0.11 without."}}, "rev-vdW-DF2, if every adsorbate crowds every other": {"50 to 325 °C": "no growth of Ir, with solid C favoured", "350 to 375 °C": "self-limited growth, with solid C favoured", "400 to 650 °C": "self-limited growth"}}, "one_simulated_cycle": {"about": "Cycle 17 of rev-vdW-DF2's simulation at 375 °C, on each nm². Only the largest amounts are given.", "doses": [{"dose": "Ir(EtCp)(cod)", "gases_given_off_less_taken_up": {"H2(g)": 3.5, "Ir(EtCp)(cod)(g)": -0.59, "cyclo[C(CHCH3)CHCHCHCH](g)": 0.11}, "left_after_its_purge": {"CCHCHC(C)C*": 2.2, "CHCCCHCHC*": 0.86, "CCHCHC(C)CC*": 0.38, "C2*": 0.16, "CHCHC*": 0.15}}, {"dose": "HCOOH", "gases_given_off_less_taken_up": {"HCOOH(g)": -11000, "H2(g)": 6300, "CO2(g)": 6300, "CO(g)": 4800, "H2O(g)": 4800}, "left_after_its_purge": {"CCHCHC(C)C*": 1.6, "C2*": 1.5, "CCHCHC(C)CC*": 0.12, "CHCHC*": 0.11}}]}, "simulated_window_up_to_400_°C": {"rev-vdW-DF2": "none", "r²SCAN+rVV10": "none", "optB88-vdW": "none", "RPBE": "375 to 400 °C", "agreement": "The functionals disagree on whether there is one.", "rev-vdW-DF2, if every adsorbate crowds every other": "400 °C", "what the precursor's own deposition leaves of each window if its carbon can also become graphite with no barrier": {"RPBE": "375 °C"}, "self-limited growth, without the window's other conditions": {"rev-vdW-DF2": "350 to 400 °C", "r²SCAN+rVV10": "375 to 400 °C", "optB88-vdW": "375 to 400 °C", "RPBE": "375 to 400 °C"}}}